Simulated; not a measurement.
{"formula": "Gd2WO6", "space_group": "P2_12_12_1", "property": "effective masses", "method": {"name": "r²SCAN without spin–orbit coupling or phonons, as the bare bands' conductivity masses, averaged over each edge's carriers at 300 K", "program": "The DFT code and BoltzTraP2 26.3.1"}, "notes": ["A carrier's mass is the harmonic mean over directions.", "The distance to the next band is the least at one k-point, among the states within 0.1 eV of the edge.", "Spin–orbit coupling on its heavy atoms can change the masses markedly.", "The moments are held in their order, which a real crystal may have lost at 300 K. Another order, even of nearly the same energy, can halve or double a heavy mass.", "Coordinates of k are in the reciprocal axes of the conventional cell.", "The remaining notes are on the crystal's structure and ground state.", "A real form can lie above another if it is made at high pressure or temperature. DFT can also misrank two forms, as r²SCAN puts rutile above anatase, and hcp Co above bcc.", "In a wide-gap oxide of Ti, V, Nb, Ta, Mo or W, the gap in r²SCAN is typically 0 to 15% below the measured edge of absorption, by our tests.", "r²SCAN can choose the wrong magnetic order, or give one to a crystal that really has none."], "caution": "Some of these results are doubtful; see the notes after them.", "values": {"electron_mass_mₑ": 9.7, "electron_masses_by_direction_mₑ": {"along a": 4.2, "along b": 20, "along c": 44}, "electron_density_of_states_mass_mₑ": 11, "effective_density_of_conduction_states_at_300_K_per_cm3": 8.5e+20, "conduction_bottom_at": "near k = (0, 0.38, 0.47)", "distance_to_the_next_conduction_band_of_its_spin_eV": 0.0, "hole_mass_mₑ": 15, "hole_masses_by_direction_mₑ": {"along a": 10, "along c": 19, "along b": 24}, "hole_density_of_states_mass_mₑ": 14, "effective_density_of_valence_states_at_300_K_per_cm3": 1.3e+21, "valence_top_at": "zone-boundary point k = (0, 0, 0.5)", "distance_to_the_next_valence_band_of_its_spin_eV": 0.0}, "structure": {"cell": {"a": 5.285, "b": 9.15, "c": 10.016}, "sites": [["Gd", "4a", 0.0218, 0.1037, 0.4648], ["Gd", "4a", 0.0342, 0.2194, 0.8712], ["W", "4a", 0.0405, 0.4954, 0.3482], ["O", "4a", 0.077, 0.8464, 0.0288], ["O", "4a", 0.173, 0.9518, 0.2924], ["O", "4a", 0.1872, 0.6364, 0.8201], ["O", "4a", 0.1897, 0.6383, 0.2379], ["O", "4a", 0.226, 0.112, 0.0668], ["O", "4a", 0.2495, 0.5898, 0.492]], "relaxed_in": "r²SCAN", "starting_structure": "a calculated one from the Materials Project"}, "ground_state": {"method": "r²SCAN", "program": "dft", "energy_above_hull_meV_per_atom": 8, "magnetic_order": "antiferromagnetic", "kind_of_order_is_decided_in_this_method": false}, "notes_on_the_results": {"notes": ["The valence band comes within 0.02 eV of its top at a point near k = (0, 0.38, 0.47) too.", "The remaining notes are on the crystal's structure and ground state.", "The crystal lies 8 meV per atom above another structure of this formula, one built by analogy with a form of Sm₂WO₆, in space group P2/c.", "The magnetic order is undecided, since the lowest states are too close to rank with confidence."], "on_the_method": {"known_error": "We have no test on magnets or on bands as narrow as its electrons' and holes', whose masses depend strongly on the functional, and whose real carriers often hop as small polarons."}}, "run_times": {"this_property": ["r²SCAN single point with band energies, 9 runs (36 atoms, 90 k-points, spin-polarised): from 2.6 min (bands at 2 k-points) to 12 min (bands at 160 k-points) on 16 vCPUs, summing to 55 min.", "BoltzTraP2, band interpolation and Boltzmann transport (36 atoms, 44 bands, 256 irreducible k-points): 9 s on 4 vCPUs (AMD EPYC).", "Together these used 15 vCPU-hours."]}}